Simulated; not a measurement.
{"formula": "Hf2(CN2)N2", "space_group": "P-3m1", "property": "point defect", "of": {"defect": "interstitial H"}, "method": {"name": "r²SCAN supercell at one k-point, searched from several starting structures in PBEsol, corrected for its size, and set against HSE06's band edges", "program": "VASP 6.6.1, with our DFT code for the band edges and the permittivity, and pydefect 0.10.1 for the correction", "known_error": "Hydrogen's levels were 0.07 eV from measured ones on average in eight semiconductors, though in wide gaps it came out deep where a shallow state is also seen; formation energies were 0.5 eV off for Schottky and Frenkel pairs, nearly all in halides, and a like calculation of neutral oxygen vacancies was 0.8 eV off."}, "notes": ["Charges from +1 to −1 were calculated, in a supercell of 63 atoms whose images lie 10.1 Å apart. There, at one mean-value k-point, away from Γ, VASP relaxed eleven defect structures with PBEsol, and then, with r²SCAN, the best at each charge that the defect held. A relaxation stops, often at its first step in the second functional, once it is predicted to gain under 4 meV more in the first or 8 meV in the second, and that gain is counted. One that runs out of steps may have up to 50 meV left. The size correction (after Kumagai and Oba) uses a static permittivity of 16.9 to 18.3 by axis.", "Only its likeliest places were calculated, so a lower one may have been missed. Only the nearest neighbours are listed, so longer bonds may be left out. HSE06 often makes so wide a gap too narrow, by a few tenths of an eV or, in the widest, by over 2 eV, so levels may lie further from one edge or both than is given, and one just inside the true gap may be missed. The edges' error also passes into the formation energies of charged states, and of those with a shallow or localised carrier.", "The remaining notes are on the crystal's structure and ground state.", "The gap in r²SCAN is typically 20 to 30% too narrow, by our tests."], "values": {"host_band_gap_eV": 3.54, "stable_charges": [1, -1], "transition_levels": [{"charges": "+1/-1", "above_valence_band_eV": 2.12, "below_conduction_band_eV": 1.42}], "formation_energy_with_fermi_level_at_valence_band_top_eV": {"+1": -0.44, "-1": 3.81}, "formation_energy_with_fermi_level_in_mid_gap_eV": 1.33, "growth_for_these_energies": {"favours_the_defect": "most", "chemical_potentials_from_elements_at_0_K_eV": {"H": -0.71}, "in_equilibrium_with": ["H₂ gas at 1000 K and 1 bar"]}}, "structure": {"cell": {"a": 3.515, "c": 8.04}, "sites": [["Hf", "2d", "1/3", "2/3", 0.3358], ["C", "1a", 0, 0, 0], ["N", "2c", 0, 0, 0.1524], ["N", "2d", "1/3", "2/3", 0.6057]], "relaxed_in": "r²SCAN", "starting_structure": "a calculated one, made by putting other elements into a structure from the Materials Project or the Crystallography Open Database and relaxing it with the learned potential PET-OMat"}, "ground_state": {"method": "r²SCAN", "program": "our DFT code", "energy_above_hull_meV_per_atom": 0, "magnetic_order": "none"}, "notes_on_the_results": {"notes": ["Aligned by the mean electrostatic potential, HSE06's valence-band top lies 0.42 eV below r²SCAN's, and its conduction-band bottom 0.32 eV above r²SCAN's, whose gap is 2.81 eV with the supercell's settings. These values leave out spin–orbit coupling, which hardly changes the ground state's gap. Unless it is said below, a deep level stays put while those edges move, so its depth changes by that edge's shift.", "The level (+1/−1) takes more than one electron at once (negative U), and there the charge 0 lies 1.18 eV higher.", "At a charge of +1, it has 1 N at 1.03 Å. At a charge of −1, it has 1 C at 1.11 Å.", "With the Fermi level at the valence-band top, the formation energy is 2.87 eV at a charge of 0. By these runs that charge is never stable.", "H₂ is taken as no richer than at 1000 K and 1 bar, and all else is at 0 K. With the Fermi level less than 0.44 eV above the valence-band top its energy is below zero, so it would form until it had pushed the Fermi level back."]}, "run_times": {"this_property": ["Our DFT code, r²SCAN single point (7 atoms, 144 k-points): 6 s on 4 vCPUs (AMD EPYC).", "Our DFT code, HSE06 single point with band energies (7 atoms, 144 k-points, bands at 1 k-point): 23 s on 16 vCPUs (AMD EPYC).", "Our DFT code, r²SCAN single point with band energies (7 atoms, 243 k-points, bands at 4 k-points): 6 s on 4 vCPUs (AMD EPYC).", "Our DFT code, r²SCAN DFPT Γ-point phonons, permittivity and Born charges with their ground state (7 atoms, 144 k-points, further k-points of its own for the field's response): 16 s on 16 vCPUs (AMD EPYC).", "pydefect, finite-size charge corrections, 12 runs: 2 to 4 s each on 4 vCPUs (AMD EPYC), summing to 33 s.", "Its runs, timed or not, include those on the perfect crystal, and any on an element, but not those behind its hull of competing phases."]}}